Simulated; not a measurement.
{"formula": "ZrGe", "space_group": "Pnma", "property": "barrier to an atom's migration", "of": {"atom": "Ge", "mechanism": "vacancy", "path": "the easiest"}, "method": {"name": "r²SCAN in a supercell, on paths from nudged elastic bands in the learned potential PET-MAD", "program": "The DFT code, with UPET 0.3.1 and ASE 3.30 for the paths", "known_error": "For vacancies in eight pure metals in our tests, plain r²SCAN missed measured barriers by 0.12 eV on average."}, "notes": ["The barrier is the least energy, above the lowest form of one isolated vacancy, at which the hops that were found join into an endless path. The energy to make the vacancy, its binding to other defects, and zero-point motion are left out.", "The supercell has 48 atoms and repeats every 8.9 Å, with the crystal's lattice held. The vacancy is neutral, since the crystal is a metal.", "The potential's own figures and the size corrections come from structures that the learned potential PET-MAD relaxed and DFT didn't. The potential was trained on r²SCAN.", "Only hops between Ge's own sites were tried, though in an alloy a path through another element's may be lower.", "Each energy has its own size correction, for the strain between the defect and its periodic copies, which the potential finds in a cell of 288 atoms.", "The search follows a limited number of forms and hops, and can miss a lower path.", "Fixed settings of the search for hops, unless a run says otherwise: BFGS relaxes the defect's forms to 0.015 eV/Å or for 150 steps, whichever comes first. Each hop is first relaxed halfway along, in up to 5 of the roomiest ways past the atoms in between. Only hops that may bear on a barrier, and a few more, get a band, by one of those ways. Another way gets one only if its middle lies below that band's top, so a lower way can be missed. A band starts with 5 to 9 images between its ends, and has springs of 1 eV/Å² and the improved tangent. FIRE moves it to 0.3 eV/Å or for 25 steps, and then, with its top image climbing and looser limits for the others, to 0.04 eV/Å or for 80 steps. A band that passes a resting place is split there. A top image that hasn't settled is then moved on its own, by BFGS. A hop is given up if its ends relax to other places, if over 0.12 eV/Å is left on its top image, or if an atom jumps over 2.2 Å between images. In a larger cell BFGS relaxes each form and saddle to 0.01 eV/Å or for 110 steps, with a saddle kept from moving along its band. Any band still running 120 minutes into the search is stopped, and so is any relaxation at 180 minutes.", "Fixed settings of DFT's correction of a hop: it takes up to 10 quasi-Newton steps, which start from the potential's force constants and move no atom over 0.2 Å. They end once the next is predicted to change the energy by under 0.02 eV, or 0.06 after the last that is allowed, and that change is added. A saddle whose first forces reach 0.15 eV/Å (rms) is also tested by a step off it, if any step is left."], "values": {"barrier_eV": 0.89, "path_crosses_the_crystal": "along b", "hops_calculated_in_DFT": [{"between": "two Ge sites", "length_Å": 2.65, "saddle_above_the_lowest_form_eV": 0.89}], "neighbours_of_the_moving_atom": {"at_the_limiting_saddle": "4 Zr at 2.68 Å and 2 Ge at 2.90 Å", "nearest_other_atom_there": "Zr at 3.71 Å", "nearest_Zr_there_had_they_not_moved": "2.55 to 2.59 Å", "nearest_Zr_when_it_is_on_its_lattice_site": "7 at 2.75 to 3.05 Å"}, "size_correction_in_the_barrier_eV": 0.01, "by_the_learned_potential_alone": {"barrier_eV": 1.03, "energies_along_the_limiting_hop_without_size_correction_eV": [0.0, 0.24, 0.76, 1.02, 0.81, 0.27, 0.0], "limiting_hop_bows_by_Å": 0.0}}, "structure": {"cell": {"a": 7.103, "b": 3.916, "c": 5.408}, "sites": [["Zr", "4c", 0.1773, 0.25, 0.1314], ["Ge", "4c", 0.0476, 0.25, 0.6531]], "relaxed_in": "r²SCAN", "starting_structure": "a calculated one from the Materials Project"}, "ground_state": {"method": "r²SCAN", "program": "dft", "energy_above_hull_meV_per_atom": 0, "magnetic_order": "none"}, "notes_on_the_results": {"notes": ["On the potential's vacancy and saddle, r²SCAN found forces of 0.10 eV/Å (rms). Relaxing them in r²SCAN moved atoms by up to 0.08 Å. That took 1 step for the vacancy and 1 step for the saddle.", "Of 5 candidate hops, the potential has a finished band for 2. With no correction for the cell's size, it has the limiting hop's top at 1.02 eV. The lowest hop that this calculation left to the potential is one of 3.70 Å in the ac plane, with its top at 2.42 eV. Those with no finished band include one of 4.29 Å, whose roughly relaxed middle lies at 3.52 eV.", "No barrier is given for all three directions, since the lowest path that was found between Ge's own sites needs a hop of 3.70 Å, while Zr's lie 2.75 Å from them, so that a cycle of jumps through those, which isn't tried, may be lower.", "In the supercell the potential has 1.02 eV for the saddle that limits its own easiest path, and on the same structures, with no atom moved, a second potential, PET-OMat, has 0.91 eV."]}, "run_times": {"this_property": ["The learned potential PET-MAD, relaxations and nudged elastic bands for a vacancy's hops, then single points of the smaller cell in PET-OMat (47 atoms, at least 2 paths, minima and saddles relaxed again with 287 atoms): 58 s on 16 vCPUs (AMD EPYC).", "The learned potential PET-MAD, finite-difference Hessian to precondition DFT's steps, 2 runs (47 atoms): 27 s each on 4 vCPUs (AMD EPYC).", "r²SCAN single point, 4 runs (47 atoms, 60 k-points): 42 to 83 s each on 16 vCPUs (AMD EPYC), summing to 4.0 min.", "Together these used 82 vCPU-minutes."]}}